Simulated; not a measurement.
{"formula": "ThSiSe", "space_group": "I4/mmm", "property": "Seebeck coefficient against doping and temperature", "of": {"carriers": "holes"}, "method": {"name": "Boltzmann equation at a constant relaxation time, on r²SCAN's bands with spin–orbit coupling", "program": "The DFT code and BoltzTraP2 26.3.1", "known_error": "In our tests on six undoped semimetals at 300 K, it had the wrong sign in four, and missed the measured coefficients by 9 to 177 μV/K. In later tests with the DFT code on ScAs and WSi₂, whose bands overlap by over 1 eV, it had the right signs, and missed their small coefficients by up to 7 μV/K. Our only test on a doped crystal whose bands overlap by over 0.1 eV in r²SCAN was Cu₃SbSe₄, which is really a semiconductor, and there it missed measured coefficients by up to 340 μV/K."}, "notes": ["BoltzTraP2 interpolated the bands from 662 k-points that symmetry leaves distinct, and misses further points near the edges by about 8 meV.", "Each mass is that of one parabolic band with as many holes and the same conductivity or Seebeck coefficient. Those are of the holes alone, and count the undoped crystal's own among them.", "While one sign of carrier conducts, the coefficient depends on how the relaxation time changes with energy, and not on its length. The second set of values has scattering in proportion to the density of states, which in doped crystals missed measurements by more, nearly always falling short, and sometimes had the wrong sign. Among undoped semimetals it had the measured sign in CoSi, NbP, NbAs, TaAs and ScAs, but on r²SCAN's bands not in Fe₂VAl.", "Doping only moves the Fermi level in the static crystal's bands, which is crude at 10²¹ per cm³. Phonon drag and polarons are left out, and whether the crystal can be so doped or so heated isn't calculated.", "The remaining notes are on the crystal's structure and ground state.", "A real form can lie above another if it is made at high pressure or temperature. DFT can also misrank two forms, as r²SCAN puts rutile above anatase, and hcp Co above bcc."], "caution": "Some of these results are doubtful; see the notes after them.", "values": {"net_doping_per_cm3": [1e+18, 1e+19, 1e+20, 1e+21], "seebeck_coefficient_microvolt_per_K": {"300 K": [28, 29, 31, 30], "600 K": [32, 32, 38, 45], "900 K": [24, 24, 30, 46]}, "seebeck_coefficient_with_scattering_by_density_of_states_microvolt_per_K": {"300 K": [23, 23, 24, 15], "600 K": [28, 28, 31, 31], "900 K": [26, 26, 29, 34]}, "seebeck_coefficient_by_axis_microvolt_per_K": {"a": {"300 K": [29, 30, 32, 30], "600 K": [33, 34, 40, 44], "900 K": [25, 25, 31, 46]}, "c": {"300 K": [-20, -20, -19, 18], "600 K": [-26, -25, -21, 46], "900 K": [-13, -12, -6, 72]}}, "conductivity_over_relaxation_time_1e18_per_ohm_m_s": {"300 K": [150, 150, 160, 300], "600 K": [170, 170, 180, 290], "900 K": [210, 210, 210, 280]}, "conductivity_over_relaxation_time_by_axis_1e18_per_ohm_m_s": {"a": {"300 K": [220, 220, 240, 440], "600 K": [250, 260, 270, 430], "900 K": [300, 300, 310, 420]}, "c": {"300 K": [9.9, 9.9, 9.5, 9.3], "600 K": [11, 11, 10, 11], "900 K": [12, 12, 12, 13]}}, "undoped_seebeck_coefficient_microvolt_per_K": {"300 K": 28, "600 K": 32, "900 K": 24}, "undoped_seebeck_coefficient_with_scattering_by_density_of_states_microvolt_per_K": {"300 K": 23, "600 K": 28, "900 K": 26}, "undoped_seebeck_coefficient_by_axis_microvolt_per_K": {"a": {"300 K": 29, "600 K": 33, "900 K": 25}, "c": {"300 K": -20, "600 K": -26, "900 K": -13}}, "undoped_conductivity_over_relaxation_time_1e18_per_ohm_m_s": {"300 K": 150, "600 K": 170, "900 K": 200}, "undoped_conductivity_over_relaxation_time_by_axis_1e18_per_ohm_m_s": {"a": {"300 K": 220, "600 K": 250, "900 K": 300}, "c": {"300 K": 9.9, "600 K": 11, "900 K": 12}}, "undoped_carriers_of_each_sign_per_cm3": {"300 K": 2.2e+20, "600 K": 3e+20, "900 K": 4.2e+20}, "fermi_level_below_the_valence_band_top_eV": {"300 K": [0.11, 0.12, 0.13, 0.26], "600 K": [0.11, 0.11, 0.13, 0.26], "900 K": [0.11, 0.12, 0.13, 0.25]}, "conductivity_mass_in_electron_masses": {"300 K": [0.06, 0.06, 0.064, 0.097], "600 K": [0.074, 0.075, 0.077, 0.11], "900 K": [0.092, 0.092, 0.094, 0.12]}, "seebeck_mass_in_electron_masses": {"300 K": [1.0, 1.0, 1.0, 1.1], "600 K": [1.1, 1.1, 1.1, 0.96], "900 K": [1.0, 1.0, 1.0, 0.88]}, "highest_power_factor_over_relaxation_time_1e10_W_per_m_K2_s": {"300 K": 31, "600 K": 62, "900 K": 61}, "doping_at_that_power_factor_per_cm3": {"300 K": 8e+20, "600 K": 7e+20, "900 K": 9e+20}, "seebeck_coefficient_at_that_power_factor_microvolt_per_K": {"300 K": 35, "600 K": 49, "900 K": 47}, "overlap_of_these_bands_eV": 0.33}, "structure": {"cell": {"a": 4.002, "c": 17.745}, "sites": [["Th", "4e", 0, 0, 0.1302], ["Si", "4c", 0, 0.5, 0], ["Se", "4e", 0, 0, 0.3113]], "relaxed_in": "r²SCAN", "starting_structure": "a calculated one from the Materials Project"}, "ground_state": {"method": "r²SCAN", "program": "dft", "energy_above_hull_meV_per_atom": 18, "magnetic_order": "none"}, "notes_on_the_results": {"notes": ["The undoped crystal's own electrons and holes change the coefficient by 10 μV/K or more up to 10²⁰ per cm³ at 300 K, up to 10²¹ at 600 K and up to 10²¹ at 900 K, and the second set's often at heavier doping and lower temperature too. Those values hang on the overlap, and on giving electrons and holes the same relaxation time. r²SCAN can close a real gap. HSE06 gives these bands no gap.", "The bands have an overlap of 0.33 eV, against an overlap of 0.31 eV without spin–orbit coupling. A narrow gap or an overlap can change much with the method, and these results with it. r²SCAN puts empty f bands too low and filled ones too high, so these results would be unreliable if the narrow f bands of Th lay near a band edge, which this calculation doesn't tell.", "Within 0.3 eV of their top, the valence bands have maxima at a point near k = (0.21, 0.21, 0.08) (8 valleys), at a point near k = (0.22, 0.21, 0.45) (8 valleys, shared by 2 bands, 0.03 eV lower), at a point near k = (0.42, 0.08, 0.98) (8 valleys, 0.19 eV lower) and at a point near k = (0.48, 0.05, 0.68) (16 valleys, 0.23 eV lower). Here k is in the reciprocal axes of the conventional cell. Valleys with a barrier of under 15 meV between them count as one.", "If the real crystal has a gap, even HSE06 may leave it too narrow or closed, since the structure was relaxed without one, which can move the bonds that set it.", "The undoped values hang on the overlap, and the coefficient above all on the assumption that electrons and holes have the same relaxation time.", "The values without an axis are for grains of all orientations side by side. It can conduct under 5% as well along c as it does at best, so the coefficient there is of little use, and a few carriers of the other sign can set it.", "The highest power factor is sought among the dopings of 10¹⁷ to 10²¹ per cm³ that give the coefficient the carriers' own sign, and leave the Fermi level within 0.5 eV of the overlap. At 300, 600 and 900 K its coefficient is under 100 μV/K in size, so the carriers' own conduction of heat would leave a poor thermoelectric.", "The remaining notes are on the crystal's structure and ground state.", "The crystal lies 18 meV per atom above another structure of this formula, one from our own calculations in space group Imm2."]}, "run_times": {"this_property": ["r²SCAN+SOC single point with band energies, 4 runs (6 atoms, 400 k-points): from 12 s (bands at 30 k-points) to 28 s (bands at 259 k-points) on 16 vCPUs (AMD EPYC), summing to 84 s.", "BoltzTraP2, band interpolation and Boltzmann transport (6 atoms, 6 bands, 662 irreducible k-points): 19 s on 4 vCPUs (Intel Xeon).", "BoltzTraP2, band interpolation and search for valleys (6 atoms, 6 bands, 662 irreducible k-points): 13 s on 4 vCPUs (Intel Xeon).", "Together these used 25 vCPU-minutes."]}}